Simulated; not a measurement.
{"formula": "Sc2O3", "space_group": "R-3c", "property": "band gap", "method": {"name": "HSE06, without phonons or spin–orbit coupling, but for the values that name the coupling", "program": "dft"}, "notes": ["HSE06's band edges were sought on its k-mesh, at points where the ground state's bands lie at or near their edges, and where its own levels pointed to a narrower gap. So a place that symmetry doesn't fix is usually taken from those bands, and is only rough.", "Coordinates of k are in the reciprocal axes of the conventional cell."], "caution": "The crystal's structure or ground state is in some doubt; see the notes after the results.", "structure": {"cell": {"a": 5.333, "c": 14.222}, "sites": [["Sc", "12c", 0, 0, 0.1441], ["O", "18e", 0.2992, 0, 0.25]], "relaxed_in": "r²SCAN", "starting_structure": "a calculated one from the Materials Project"}, "values": {"band_gap_eV": 6.03, "gap_type": "indirect", "valence_top_at": "Γ", "conduction_bottom_at": "near k = (0.29, 0.29, 0)", "least_direct_gap_eV": 6.18, "least_direct_gap_at": "near k = (0.29, 0.29, 0)", "band_gap_with_spin_orbit_eV": 6.03}, "measured": ["Measured on Sc2O3 (cubic, Ia-3): band gap 6.0 eV.", "Measured on Sc2O3 (Ia-3): band gap 6.0 eV (approximate).", "Measured on Sc2O3 (Ia-3): band gap 6.3 eV.", "Measured on Sc2O3 (Ia-3): band gap 5.9 eV (single crystal)."], "ground_state": {"method": "r²SCAN", "program": "dft", "energy_above_hull_meV_per_atom": 37, "band_gap_eV": 4.75, "magnetic_order": "none"}, "notes_on_the_results": {"notes": ["Spin–orbit coupling doesn't change the gap in r²SCAN on this structure, and so is taken not to change HSE06's.", "The remaining notes are on the crystal's structure and ground state.", "The crystal lies 37 meV per atom above another structure of this formula, a measured one (COD 4501808) in space group Ia-3."], "on_the_method": {"known_error": "In our tests on 19 crystals other than halides to which it gave over 6 eV, HSE06 missed the measured gap, mostly an edge of absorption, by 0.65 eV on average, and was usually too narrow."}}, "run_times": {"this_property": ["HSE06 single point with band energies (10 atoms, 50 k-points, bands at 4 k-points): 16 s on 16 vCPUs (Intel Xeon).", "r²SCAN+SOC single point with band energies (10 atoms, 108 k-points, with a search for the band edges over many further k-points): 8 s on 16 vCPUs (AMD EPYC).", "Together these used 6.4 vCPU-minutes.", "Of these, the runs added for a study of the band edges with spin–orbit coupling (methods run: r²SCAN+SOC) used 2.1 vCPU-minutes.", "A calculation may also rest on runs that weren't added for it."]}}